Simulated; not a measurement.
{"title": "The resistivity that dilute Ga adds to Rh", "method": "Plane-wave PAW DFT in our DFT code, at 570 eV with a Fermi–Dirac smearing of 0.1 eV. In a small cell of 64 sites, r²SCAN relaxed each defect from one or more shaken starts with no symmetry, and the lowest end was searched for lower electronic and magnetic states in each functional but LAK, which is run without spin, and only where r²SCAN finds no moment. A moment that gains under 0.01 eV is dropped. That form, and up to two within 0.2 eV of it, were then relaxed with their symmetry held in a large cell of 216 sites at the crystal's own lattice, which chose between them. The resistivity is that of a lone defect in the infinite metal, to all orders in the large cell's self-consistent potential (on 4×4×4 k-points), and is averaged over its equivalent sites and orientations. One at.% is one defect for each 100 of the crystal's atoms. PBEsol, RPBE and LAK take the same structure, scaled to their own volume of the crystal. It's the cold, dilute limit, with no phonons, clusters or Kondo effect, and with no spin–orbit coupling unless that is named.", "our tests": "In our r²SCAN tests on about ten symmetric defects in six good metals, a denser mesh or a smearing of 0.04 eV changed the resistivity by at most 2%, and a cell of half the size by at most 4% (or 5% for one very weak scatterer). On 28 impurities' places, about twice as many fresh starts of the same kinds found nothing lower by more than about 0.01 eV, but other kinds of start often did. The functionals' spread is no bound on the error. Where H, B, C, N, O, F, P, S, Cl or Ar stands for a host atom, it was also searched from farther off that site. That found a lower form or pair at about one site in five, as their records say. Other guests had that search only in a few roomy hosts. About 600 of the searched sites also had a wider search in VASP, which led to a still lower form or pair at about 4% of them, so some of the rest probably have one too.", "lab check": "This method passed its lab check on elemental metals. The main method differed from the measured residual resistivities of 67 solutes and vacancies, in 12 elemental metals, by 30% on average, where our limit for passing is 35%. The 6 vacancies were off by a factor of 1.6 on average (5 too high), and the 12 solutes in cobalt by a factor of 1.6 on average (11 too low). The worst was a magnetic solute, too low by a factor of 4.9 in r²SCAN, but within a quarter in three other functionals. The main method differed from 6 less certain values, among them Ru's only two, by a factor of 2.3 on average. We found no measurement for Rh, Ir or a compound.", "host": {"formula": "Rh", "structure": "fcc", "space group": "Fm-3m (225)", "a, b and c in r²SCAN, Å": [3.802, 3.802, 3.802]}, "defects": [{"defect": "Ga on the Rh site", "the added resistivity in the dilute limit, in µΩ·cm per at.%, as a mean over directions": {"r²SCAN": 3.17, "PBEsol": 3.22, "RPBE": 3.22, "LAK": 3.14}, "the methods' range, as % of their mean": 3, "that resistivity from the small cell, in r²SCAN": {"relaxed": 3.15, "with the host's atoms left on their sites": 3.15}, "the relaxed defect, in r²SCAN": {"nearest atoms' distances from it, Å (and those of their sites in the perfect crystal)": ["12 Rh at 2.69 (2.69)"], "largest move of a host atom, Å": 0.01, "swelling of the crystal at a fixed number of sites, Å³, from the stress": 0.2, "Bader charge, e": 0.68}, "search": {"starts": 1}}], "series": ["The resistivity of Ga in place of an atom in conductors for wiring", "The resistivity of foreign atoms on the Rh site of Rh"], "structures, in r²SCAN": {"crystal": {"primitive vectors, Å": [[0.0, 1.9011, 1.9011], [1.9011, 0.0, 1.9011], [1.9011, 1.9011, 0.0]], "atoms, Å": ["Rh 0 0 0"], "supercell, in primitive vectors": [[6, 0, 0], [0, 6, 0], [0, 0, 6]]}, "Ga on the Rh site": {"place in the crystal, Å": [0.0, 0.0, 0.0], "nearest atoms, from there": ["Ga 0 0 0", "Rh 1.9 1.9 0", "Rh -1.9 -1.9 0", "Rh 1.9 0 1.9", "Rh 0 -1.9 1.9", "Rh -1.9 0 -1.9", "Rh 0 1.9 -1.9", "Rh 0 1.9 1.9", "Rh -1.9 0 1.9", "Rh -1.9 1.9 0", "Rh 0 -1.9 -1.9", "Rh 1.9 0 -1.9", "Rh 1.9 -1.9 0", "Rh 0 0 3.797", "Rh 0 3.797 0", "Rh -3.797 0 0", "Rh 3.797 0 0", "Rh 0 -3.797 0", "Rh 0 0 -3.797"]}}, "run_times": ["r²SCAN relaxation of the perfect crystal in our DFT code (1 atoms): 4 s on 8 vCPUs (AMD EPYC).", "r²SCAN relaxations from several starts, without symmetry, in our DFT code (64 atoms): 1,558 s on 16 vCPUs (AMD EPYC).", "r²SCAN search for lower electronic states in our DFT code (64 atoms): 983 s on 16 vCPUs (AMD EPYC).", "PBEsol stresses of the perfect crystal, for its volume, in our DFT code (1 atoms): 6 s on 8 vCPUs (AMD EPYC).", "PBEsol search for lower electronic states in our DFT code (64 atoms): 141 s on 16 vCPUs (AMD EPYC).", "RPBE stresses of the perfect crystal, for its volume, in our DFT code (1 atoms): 6 s on 8 vCPUs (AMD EPYC).", "RPBE search for lower electronic states in our DFT code (64 atoms): 196 s on 16 vCPUs (AMD EPYC).", "r²SCAN relaxation in our DFT code (216 atoms): 174 s on 16 vCPUs (Intel Xeon).", "r²SCAN residual resistivity in our DFT code, 3 runs (64 to 216 atoms): 39 to 500 s each on 16 vCPUs (AMD EPYC, Intel Xeon).", "PBEsol residual resistivity in our DFT code (216 atoms): 350 s on 16 vCPUs (AMD EPYC).", "RPBE residual resistivity in our DFT code (216 atoms): 461 s on 16 vCPUs (AMD EPYC).", "LAK stresses of the perfect crystal, for its volume, in our DFT code (1 atoms): 7 s on 8 vCPUs (AMD EPYC).", "LAK residual resistivity in our DFT code (216 atoms): 410 s on 16 vCPUs (AMD EPYC).", "r²SCAN single point on the perfect supercell in our DFT code, 2 runs (64 to 216 atoms): 8 to 53 s each on 16 vCPUs (AMD EPYC).", "PBEsol single point on the perfect supercell in our DFT code (216 atoms): 42 s on 16 vCPUs (AMD EPYC).", "RPBE single point on the perfect supercell in our DFT code (216 atoms): 40 s on 16 vCPUs (AMD EPYC).", "r²SCAN stresses of the perfect crystal, for its volume, in our DFT code (1 atoms): 9 s on 8 vCPUs (AMD EPYC)."]}